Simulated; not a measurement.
{"formula": "CaRuN3", "space_group": "P2/m", "property": "Mössbauer parameters", "of": {"nucleus": "99Ru"}, "method": {"name": "r²SCAN", "program": "dft", "known_error": "In our tests its isomer shifts missed 11 measured ones by 0.06 mm/s on average, of a range of 1.9."}, "notes": ["The parameters are for atoms at rest. Velocities are for the γ ray of 89.4 keV. The coupling is eQVzz, for the excited level's tabulated quadrupole moment Q of +231 mb (Stone, IAEA, INDC(NDS)-0833, 2021).", "The isomer shift is against Ru metal, from the density at the nucleus by a straight line that is fitted to the measured shifts of 11 sites. Four of those are complex ions, which we calculated in salts of our own choice. We haven't compared this nucleus's calculated couplings with measured ones."], "values": {"sites": {"Ru": {"isomer_shift_mm_per_s": -0.15, "quadrupole_coupling_mm_per_s": -0.74, "Vzz_1e21_V_per_m2": -9.57, "asymmetry": 0.32, "Vzz_axis": "towards a neighbouring N"}}}, "structure": {"cell": {"a": 5.562, "b": 3.322, "c": 7.259, "beta": 108.75}, "sites": [["Ca", "2m", 0.1835, 0, 0.8144], ["Ru", "2n", 0.3202, 0.5, 0.1925], ["N", "1b", 0, 0.5, 0], ["N", "1e", 0.5, 0.5, 0], ["N", "2n", 0.2438, 0.5, 0.4215], ["N", "2n", 0.295, 0.5, 0.5953]], "relaxed_in": "r²SCAN", "starting_structure": "a calculated one from the Alexandria database"}, "ground_state": {"method": "r²SCAN", "program": "dft", "energy_above_hull_meV_per_atom": 58, "magnetic_order": "none"}, "notes_on_the_results": {"notes": ["By Löwdin's projections, Ru's d orbitals hold 6.83 electrons, and dxy + dx²−y² − (dxz + dyz)/2 − dz² is +0.43, with z along the axis of Vzz. These counts move charge from anions to cations, so they compare only between sites with like neighbours, and to about 0.03 electron. A positive imbalance makes Vzz more positive, but uneven p orbitals, which aren't counted, often outweigh it."]}, "run_times": {"this_property": ["r²SCAN single point with electric field gradients, 2 runs (10 atoms): 14 s (1,404 k-points) and 30 s (2,992 k-points) on 16 vCPUs (AMD EPYC).", "r²SCAN single point (10 atoms, 700 k-points): 12 s on 16 vCPUs (AMD EPYC).", "Together these used 15 vCPU-minutes."]}}